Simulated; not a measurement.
{"formula": "Ba2BiTaS6", "space_group": "C2/m", "property": "electric field gradients and quadrupole couplings", "method": {"name": "r²SCAN+rVV10", "program": "dft", "known_error": "In our tests on 74 crystals, 83 quadrupole couplings of various elements lay typically 10% from the measured ones, and within 25% four times in five, though small ones can be far off."}, "notes": ["The gradients are for atoms at rest. Vzz is the tensor's principal value of largest size. A coupling is the size of eQVzz/h, for the isotope's tabulated quadrupole moment Q (Stone, IAEA, INDC(NDS)-0833, 2021, and for Bi arXiv:2503.19488). A site's number counts its element's sites in the structure's order. The gradients are calculated with harder PAW data than usual, which can change the gradients at elements other than Bi by about a tenth.", "Spin–orbit coupling is left out, which can move the gradients at and beside Bi and Ta. In our tests it moved some heavy elements' by next to nothing, and Bi's in Bi₂Se₃ by over half.", "The remaining notes are on the crystal's structure and ground state.", "Without spin–orbit coupling, the gap in r²SCAN+rVV10 of a compound of Pb, Bi or Po can be far wider than the real one, as it is in PbTe and Bi₂Te₃.", "With spin–orbit coupling a gap in r²SCAN+rVV10 is usually too narrow, so it needn't be nearer the real one than the gap without."], "values": {"sites": {"Ba": {"Vzz_1e21_V_per_m2": -5.93, "asymmetry": 0.75, "isotope": "137Ba", "quadrupole_coupling_size_MHz": 33.8, "highest_NQR_line_MHz": 18.4}, "Bi": {"Vzz_1e21_V_per_m2": -4.74, "asymmetry": 0.26, "Vzz_axis": "towards a neighbouring S", "isotope": "209Bi", "quadrupole_coupling_size_MHz": 48.3, "highest_NQR_line_MHz": 8.01}, "Ta": {"Vzz_1e21_V_per_m2": 2.77, "asymmetry": 0.26, "isotope": "181Ta", "quadrupole_coupling_size_MHz": 213, "highest_NQR_line_MHz": 45.2}, "S1": {"Vzz_1e21_V_per_m2": 6.07, "asymmetry": 0.25, "isotope": "33S", "quadrupole_coupling_size_MHz": 10.2, "highest_NQR_line_MHz": 5.14}, "S2": {"Vzz_1e21_V_per_m2": 6.53, "asymmetry": 0.1, "isotope": "33S", "quadrupole_coupling_size_MHz": 11.0, "highest_NQR_line_MHz": 5.49}}}, "structure": {"cell": {"a": 12.243, "b": 7.054, "c": 7.321, "beta": 125.02}, "sites": [["Ba", "4i", 0.2472, 0, 0.7376], ["Bi", "2a", 0, 0, 0], ["Ta", "2d", 0, 0.5, 0.5], ["S", "4i", 0.2672, 0, 0.1805], ["S", "8j", 0.0498, 0.2592, 0.3184]], "relaxed_in": "r²SCAN+rVV10", "starting_structure": "a calculated one from the Open Quantum Materials Database"}, "ground_state": {"method": "r²SCAN+rVV10", "program": "dft", "energy_above_hull_meV_per_atom": 82, "magnetic_order": "none"}, "notes_on_the_results": {"notes": ["By Löwdin's projections, Bi's p orbital along the axis of Vzz holds 0.70 electrons, and the two across it 0.69 each on average. These counts move charge from anions to cations, so they compare only between sites with like neighbours, and to about 0.03 electron. In our tests an imbalance of under 0.2 electron followed the gradient poorly."]}, "run_times": {"this_property": ["r²SCAN+rVV10 single point with electric field gradients (10 atoms, 144 k-points, 800 eV cutoff): 74 s on 4 vCPUs (AMD EPYC).", "r²SCAN+rVV10 single point (10 atoms, 144 k-points): 28 s on 4 vCPUs (AMD EPYC).", "Together these used 6.8 vCPU-minutes."]}}